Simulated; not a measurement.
{"formula": "UB2C", "space_group": "R-3m", "property": "electric field gradients and quadrupole couplings", "method": {"name": "r²SCAN", "program": "dft", "known_error": "In our tests on 74 crystals, none a known magnet or with a U, 83 quadrupole couplings lay typically 10% from the measured ones, but small ones can be far off, and in four salts with nearly degenerate d orbitals Fe's Mössbauer splittings were mostly 1.6 to 3 times too large."}, "notes": ["The gradients are for atoms at rest. Vzz is the tensor's principal value of largest size. A coupling is the size of eQVzz/h, for the isotope's tabulated quadrupole moment Q (Stone, IAEA, INDC(NDS)-0833, 2021). A site's number counts its element's sites in the structure's order.", "Spin–orbit coupling is left out, which can move the gradients at and beside U. In our tests it moved some heavy elements' by next to nothing, and Bi's in Bi₂Se₃ by over half.", "The remaining notes are on the crystal's structure and ground state.", "A partly filled 5f shell has several states in r²SCAN, and a calculation can end in one that is up to 0.1 eV per atom above the lowest, with another gap and another ranking of the magnetic orders. In our tests, r²SCAN's volumes for metals with moments on uranium ran from 4% too small to 7% too large. In our tests against measurement, r²SCAN bound uranium's carbides too weakly, by 0.05 to 0.3 eV per atom, and most where they have least carbon.", "DFT can miss strong correlation in the 5f bands of uranium, so the real states at the Fermi level may be quite different.", "r²SCAN can give a metal moments that are too large, or that the real one lacks, and can choose the wrong order."], "caution": "Some of these results are doubtful; see the notes after them.", "values": {"sites": {"U1": {"Vzz_1e21_V_per_m2": null}, "U2": {"Vzz_1e21_V_per_m2": null}, "B": {"Vzz_1e21_V_per_m2": -0.87, "asymmetry": 0.98, "isotope": "11B", "quadrupole_coupling_size_MHz": 0.851, "highest_NQR_line_MHz": 0.489}, "C": {"Vzz_1e21_V_per_m2": 2.29, "asymmetry": 0.73}}}, "structure": {"cell": {"a": 6.573, "c": 10.878}, "sites": [["U", "3a", 0, 0, 0], ["U", "6c", 0, 0, 0.3106], ["B", "18g", 0.2725, 0, 0.5], ["C", "9d", 0.5, 0, 0.5]], "relaxed_in": "r²SCAN", "starting_structure": "a calculated one from the Materials Project"}, "ground_state": {"method": "r²SCAN", "program": "dft", "energy_above_hull_meV_per_atom": 1, "magnetic_order": "ferrimagnetic", "kind_of_order_is_decided_in_this_method": false}, "notes_on_the_results": {"notes": ["In 10²¹ V/m², Vzz comes out as −11.9 (asymmetry 0.00) at U1 and −13.2 (asymmetry 0.00) at U2. That isn't given as a value, since the f shell may be partly filled, and this calculation can't be relied on for which of its orbitals are filled.", "By Löwdin's projections, B's p orbital along the axis of Vzz holds 0.83 electrons, and the two across it 0.81 each on average. These counts move charge from anions to cations, so they compare only between sites with like neighbours, and to about 0.03 electron. In our tests an imbalance of under 0.2 electron followed the gradient poorly.", "At C, a coarser mesh of k-points may change the gradient by up to a quarter, or by 0.04 × 10²¹ V/m² where it is small.", "The gradients are those of the magnetic state, whose order, uneven filling of the orbitals or slight distortion can give a site a gradient or an asymmetry that the structure's symmetry forbids. Where it makes a site's atoms differ, the largest is given. Vzz runs from −13.2 to −12.0 at U2. An NQR line leaves out the hyperfine field of that order, which would split it.", "Where the asymmetry is near 1, Vzz's sign and axis say little.", "The remaining notes are on the crystal's structure and ground state.", "The ground state's moments on uranium are the spins alone, without the orbital moments that spin–orbit coupling brings. The real moments on uranium, and their order, may be quite different, and in many such metals they vanish.", "The magnetic order is undecided, since most of the net moment is that of U spins, alone or in chains or layers, on which the other spins' couplings largely cancel, and no order was obtained that differs only in that these alternate.", "Spin–orbit coupling takes the ground state's density of states at the Fermi level from 0.27 to 0.47 per eV per atom."]}, "run_times": {"this_property": ["r²SCAN single point with electric field gradients, 2 runs (12 atoms, spin-polarised): 52 s (704 k-points) and 1.8 min (1,400 k-points) on 16 vCPUs (AMD EPYC).", "r²SCAN single point (12 atoms, 864 k-points, spin-polarised): 67 s on 16 vCPUs (AMD EPYC).", "Together these used 60 vCPU-minutes."]}}